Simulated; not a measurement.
{"material": "P-6m2 NbN(10-11) on P6₃/mmc PtSn(10-10)", "family": "joints between two conductors", "design": {"substrate": "PtSn", "film": "NbN P-6m2", "fit": 1}, "method": "One abrupt interface between two stoichiometric slabs in vacuum, at 0 K, with the film strained to the substrate. Indices are on the axes of each space group's standard setting. Each crystal was relaxed beforehand in r²SCAN+rVV10 in VASP. The learned potential PET-MAD ranked its faces and endings, and with D3 chose the arrangement, and but for magnetic metals and some other magnets set the film's thinning and inner displacements and each slab's far face, which DFT holds as they are. r²SCAN+rVV10 in our DFT code (PAW, 480 eV, dipole correction) relaxed up to 6 Å on each side of the interface, and the same atoms of each slab alone, for up to three pairs of endings. The values are those of the pair with the highest work of separation less the cost of its two cuts, which is the potential's less what the bare slabs gain in DFT.", "check_against_measurements": {"summary": "The works were compared with published values for 30 pairs. The 6 pairs of solid elements, whose values rest on estimated surface energies, were 0.27 J/m² off (root mean square), but the 24 of a metal on a carbide, nitride or boride, mostly measured as liquid drops and then raised by 28% (the median by which the solid metals' calculated surface energies exceed their liquids' measured surface tensions), were 1.3 J/m² too high on average, and their differences hardly beat predicting none (1.15 against 1.26 J/m²). The work functions of 41 faces, nearly all of elements, were 0.31 eV off, and 0.11 eV too low on average. Works between other compounds, and the distance, are unchecked. About a fifth of the library was added after this comparison: most of its magnets, ordered alloys and semimetals, every crystal of over 24 atoms, and those with Pr, Nd or a noble gas.", "properties": {"work of separation": {"bar": "missed, with an error in a change of 1.18 J/m², against a bar of 0.45 and 1.44 for predicting no change", "least_change_taken_as_resolved": "1.45 J/m²"}, "contact potential": {"bar": "missed, with an error in a change of 0.41 eV, against a bar of 0.30 and 0.82 for predicting no change", "least_change_taken_as_resolved": "0.45 eV"}}}, "warnings": ["Nothing tests how far the two crystals would react in time, or whether this interface could be grown. Other faces, endings or oxygen contents can give very different values."], "substrate": {"formula": "PtSn", "space_group": "P6_3/mmc", "lattice_lengths_A": [4.128, 4.128, 5.466], "face": "(10-10)", "cells_in_the_ending": 1, "outer_planes_before_relaxing": "Sn, Pt₂ at 1.2 Å, Sn at 2.4 Å", "on_the_relaxed_bare_face": "each element's outermost atom lies at a depth of 0.0 Å for Sn and 1.1 Å for Pt", "bare_work_function_eV": 4.52}, "film": {"formula": "NbN", "space_group": "P-6m2", "lattice_lengths_A": [2.948, 2.948, 2.873], "face": "(10-11)", "cells_in_the_ending": 1, "outer_planes_before_relaxing": "Nb, N at 0.3 Å, Nb at 1.9 Å, N at 2.2 Å", "on_the_relaxed_bare_face": "each element's outermost atom lies at a depth of 0.0 Å for Nb and 0.3 Å for N", "note": "The lattice lengths are the unstrained crystal's, and the bare levels the strained film's.", "bare_work_function_eV": 3.69}, "fit": "4 cells of NbN(10-11) on 2 of PtSn(10-10), with [11-2-3] along [1-210], in 45.1 Å² and 88 atoms; the film is strained by +0.5% and −0.9% in the plane and +0.2% along its normal", "values": {"work_of_separation_J_per_m2": 2.38, "shortest_distance_across_A": 2.37, "contact_potential_eV": -0.83}, "standard_errors": {}, "definitions": {"work_of_separation_J_per_m2": "The energy to part the interface into two relaxed slabs, with the film still strained.", "shortest_distance_across_A": "The shortest distance between an atom of the substrate and one of the film.", "contact_potential_eV": "The film's work function less the substrate's, on the bare faces that join."}, "search": ["the learned potential PET-MAD, with D3's dispersion, relaxed 32 placings, and has a work of separation of 2.41 J/m² for this one", "PtSn ends, before relaxing and in one cell of its face, in Sn, Pt₂ at 1.2 Å, Sn at 2.4 Å", "NbN ends, before relaxing and in one cell of its face, in Nb, N at 0.3 Å, Nb at 1.9 Å, N at 2.2 Å"], "other_endings": [], "bonding": "shortest distance across 2.37 Å (N–Sn, the film's atom first); contacts within 1.17 times their covalent radii and 0.7 Å of both atoms' shortest: N–Sn 2.2 per nm² at 2.37 Å, Nb–Sn 8.9 per nm² at 2.67–3.03 Å, Nb–Pt 11.1 per nm² at 2.82–3.40 Å", "structure": {"cell_A": [[4.128, 0.0, 0.0], [0.0, 10.933, 0.0], [0.0, 0.0, 40.32]], "symbols": "Sn Pt Pt Sn Sn Pt Pt Sn Sn Pt Pt Sn Sn Pt Pt Sn Sn Pt Pt Sn Sn Pt Pt Sn Sn Pt Pt Sn Sn Pt Pt Sn N Nb N Nb N Nb N Nb N Nb N Nb N Nb N Nb N Nb N Nb N Nb N Nb N Nb N Nb N Nb N Nb N Nb N Nb N Nb N Nb N Nb N Nb N Nb N Nb N Nb N Nb N Nb N Nb", "substrate_atoms": 32, "positions_from_the_learned_potential_A": [[4.13, 1.37, 7.0], [2.06, 10.92, 8.06], [2.06, 2.76, 8.05], [4.13, 4.1, 9.19], [2.07, 1.37, 10.39], [4.13, 10.93, 11.57], [4.13, 2.73, 11.57], [2.06, 4.1, 12.74], [0.0, 1.37, 13.93], [2.06, 0.01, 15.12], [2.06, 2.73, 15.16], [0.0, 4.08, 16.37], [2.11, 1.36, 17.57], [0.02, 0.02, 18.77], [0.06, 2.69, 18.88], [2.1, 4.14, 19.62], [4.13, 6.84, 7.0], [2.06, 5.45, 8.06], [2.06, 8.22, 8.05], [4.13, 9.57, 9.19], [2.07, 6.84, 10.39], [4.13, 5.47, 11.57], [4.13, 8.2, 11.57], [2.06, 9.57, 12.74], [0.0, 6.83, 13.93], [2.06, 5.45, 15.07], [2.06, 8.2, 15.09], [4.13, 9.64, 16.25], [2.01, 6.71, 17.41], [4.11, 5.53, 18.79], [4.06, 8.13, 18.41], [2.01, 9.3, 19.37], [0.63, 0.56, 33.32], [3.88, 9.6, 33.08], [2.85, 10.77, 31.5], [0.78, 0.62, 31.2], [0.83, 10.0, 29.58], [2.91, 10.79, 29.27], [2.95, 9.24, 27.68], [0.89, 10.03, 27.36], [4.03, 0.28, 25.79], [3.01, 9.25, 25.46], [2.03, 10.45, 23.9], [4.09, 0.3, 23.57], [0.04, 9.72, 22.06], [3.16, 7.74, 21.58], [3.73, 3.29, 33.32], [2.85, 1.4, 33.08], [1.82, 2.57, 31.5], [3.88, 3.35, 31.2], [3.93, 1.8, 29.58], [1.87, 2.59, 29.27], [1.92, 1.04, 27.68], [3.99, 1.83, 27.36], [2.99, 3.02, 25.76], [1.97, 1.07, 25.47], [0.98, 2.26, 23.84], [3.04, 3.03, 23.51], [3.09, 1.5, 22.04], [2.07, 10.55, 21.73], [2.7, 6.03, 33.32], [1.82, 4.13, 33.08], [0.79, 5.3, 31.5], [2.85, 6.08, 31.2], [2.89, 4.54, 29.58], [0.84, 5.32, 29.27], [0.88, 3.78, 27.68], [2.95, 4.56, 27.36], [1.97, 5.75, 25.76], [0.94, 3.8, 25.44], [4.1, 4.99, 23.83], [2.04, 5.78, 23.49], [2.11, 4.23, 21.95], [0.94, 2.17, 21.59], [1.67, 8.76, 33.32], [0.79, 6.87, 33.08], [3.88, 8.03, 31.5], [1.81, 8.82, 31.2], [1.86, 7.27, 29.58], [3.94, 8.06, 29.27], [3.98, 6.51, 27.68], [1.92, 7.29, 27.36], [0.94, 8.47, 25.77], [4.04, 6.53, 25.45], [3.07, 7.72, 23.82], [1.01, 8.49, 23.51], [1.1, 6.97, 21.97], [0.02, 5.02, 21.62]], "relaxed_positions_A": [[4.13, 1.37, 7.0], [2.06, 10.92, 8.06], [2.06, 2.76, 8.05], [4.13, 4.1, 9.19], [2.07, 1.37, 10.39], [4.13, 10.93, 11.57], [4.13, 2.73, 11.57], [2.06, 4.1, 12.74], [0.0, 1.37, 13.93], [2.07, 0.05, 15.12], [2.07, 2.74, 15.18], [0.0, 4.09, 16.4], [2.15, 1.4, 17.63], [0.1, 0.11, 18.94], [0.05, 2.78, 18.99], [2.09, 4.24, 19.63], [4.13, 6.84, 7.0], [2.06, 5.45, 8.06], [2.06, 8.22, 8.05], [4.13, 9.57, 9.19], [2.07, 6.84, 10.39], [4.13, 5.47, 11.57], [4.13, 8.2, 11.57], [2.06, 9.57, 12.74], [0.0, 6.83, 13.93], [2.07, 5.46, 15.07], [2.06, 8.22, 15.08], [4.13, 9.7, 16.24], [2.05, 6.73, 17.4], [4.11, 5.62, 18.85], [4.13, 8.19, 18.37], [2.08, 9.36, 19.3], [0.62, 0.47, 33.33], [3.87, 9.51, 33.09], [2.83, 10.68, 31.51], [0.76, 0.52, 31.21], [0.81, 9.91, 29.59], [2.89, 10.7, 29.28], [2.93, 9.15, 27.69], [0.87, 9.94, 27.37], [4.01, 0.19, 25.79], [2.99, 9.17, 25.48], [2.01, 10.36, 23.91], [4.06, 0.21, 23.58], [0.02, 9.6, 22.09], [3.16, 7.67, 21.57], [3.71, 3.2, 33.33], [2.83, 1.31, 33.09], [1.8, 2.48, 31.51], [3.86, 3.26, 31.21], [3.91, 1.71, 29.59], [1.86, 2.5, 29.28], [1.9, 0.95, 27.69], [3.97, 1.74, 27.37], [2.98, 2.93, 25.77], [1.95, 0.98, 25.48], [0.96, 2.17, 23.84], [3.02, 2.94, 23.53], [3.06, 1.4, 22.08], [2.06, 10.42, 21.74], [2.68, 5.94, 33.33], [1.8, 4.04, 33.09], [0.77, 5.21, 31.51], [2.83, 5.99, 31.21], [2.88, 4.45, 29.59], [0.82, 5.23, 29.28], [0.87, 3.68, 27.69], [2.94, 4.47, 27.37], [1.95, 5.66, 25.77], [0.92, 3.71, 25.45], [4.08, 4.9, 23.84], [2.02, 5.69, 23.52], [2.07, 4.13, 21.99], [0.94, 2.09, 21.57], [1.65, 8.67, 33.33], [0.77, 6.78, 33.09], [3.86, 7.94, 31.51], [1.8, 8.72, 31.21], [1.84, 7.18, 29.59], [3.92, 7.96, 29.28], [3.96, 6.42, 27.69], [1.9, 7.2, 27.37], [0.92, 8.38, 25.78], [4.02, 6.44, 25.46], [3.06, 7.63, 23.84], [0.99, 8.4, 23.55], [1.11, 6.91, 22.01], [0.02, 4.92, 21.63]], "largest_force_eV_per_A": 0.05}, "run_times": ["structure search with the learned potential PET-MAD and D3 (88 atoms): 139 s on 16 vCPUs (AMD EPYC).", "r²SCAN+rVV10 relaxation of a slab in our DFT code, 3 runs (32 to 88 atoms): 34 to 171 s each on 16 vCPUs (AMD EPYC, Intel Xeon).", "r²SCAN+rVV10 single point of a slab in our DFT code, 3 runs (32 to 88 atoms): 30 to 317 s each on 16 vCPUs (AMD EPYC, Intel Xeon)."]}